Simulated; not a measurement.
{"formula": "SbSeI", "space_group": "Pnma", "property": "relaxed structure and ground state", "method": {"name": "r²SCAN", "program": "ABINIT 10.8.3", "in_general": "The crystal is relaxed with density functional theory in ABINIT, a plane-wave PAW code, using r²SCAN, a meta-GGA functional, with spin. DFT starts from a learned potential's guess (PET-MAD or PET-OMat) where that lies near the starting structure, and from the starting structure too where the guess goes far. A few collinear magnetic orders are tried wherever a moment survives, and the relaxation keeps the starting symmetry unless such an order lowers it. All this is at 0 K, for perfectly ordered crystals, without zero-point energy, spin–orbit coupling, a Hubbard U or long-range dispersion forces. ABINIT's PAW files are the JTH set, which was made with PBE.", "caveats": ["Spin–orbit coupling, which is left out, may narrow this gap. In our tests on 207 iodides, pooled over methods from PBE and r²SCAN to hybrids and G₀W₀, it took 0.2 eV off the gap in the median, and up to 0.5."]}, "values": {"volume_Å3_per_atom": 33.91, "density_g_per_cm3": 5.35, "formation_energy_eV_per_atom": -0.365, "band_gap_eV": 1.66, "least_direct_gap_eV": 1.71, "magnetic_order": "none"}, "structure": {"cell": {"a": 9.025, "b": 4.169, "c": 10.816}, "sites": [["Sb", "4c", 0.1056, 0.25, 0.1292], ["Se", "4c", 0.3365, 0.25, 0.4602], ["I", "4c", 0.023, 0.25, 0.6811]], "relaxed_in": "r²SCAN", "starting_structure": "a measured one from the Crystallography Open Database", "before_relaxation": {"space_group": "Pnma", "cell": {"a": 8.698, "b": 4.127, "c": 10.412}, "sites": [["Sb", "4c", 0.1183, 0.25, 0.1285], ["Se", "4c", 0.3346, 0.25, 0.4518], ["I", "4c", 0.0156, 0.25, 0.6735]]}}, "measured": ["Measured at an unlisted temperature: a = 8.698 Å, b = 4.127 Å and c = 10.412 Å (Ibanez et al., Journal of Solid State Chemistry, 1983; COD 1008204). The relaxed volume is 8.9% larger. In the measured cell, the relaxed fractional coordinates put every atom within 0.12 Å of its measured place."], "notes_on_the_results": {"notes": ["Relaxed SbSeI: space group Pnma, 12 atoms in the primitive cell, 33.91 Å³ per atom, 5.35 g/cm³", "Neighbours: Sb has 3 Se (1 at 2.61 and 2 at 2.82 Å) and 2 I at 3.15 Å. Se has 3 Sb (1 at 2.61 and 2 at 2.82 Å). I has 2 Sb at 3.15 Å (83° apart). The shortest Sb–Sb distance is 3.97 Å.", "The strongest bonds, judged by their lengths, form chains, and the shortest contact between those is Se–I at 3.70 Å.", "Formation energy: −0.365 eV per atom, from rhombohedral Sb (space group R-3m), trigonal Se (space group P3_121) and solid I₂ (space group Cmce).", "Magnetism: no moments survive from a start with parallel spins.", "Band gap (r²SCAN): 1.66 eV, indirect, from a point near k = (0.33, 0, 0) to a point near k = (0.39, 0, 0.42). At their nearest, the two edges' k-points lie 0.25 Å⁻¹ apart. The least direct gap is 1.71 eV, at a point near k = (0.25, 0, 0.34). Spin–orbit coupling, which is left out, may narrow this gap. In our tests on 207 iodides, pooled over methods from PBE and r²SCAN to hybrids and G₀W₀, it took 0.2 eV off the gap in the median, and up to 0.5. Here k is in the reciprocal axes of the conventional cell."]}, "run_times": {"this_calculation": ["ABINIT, r²SCAN single point (12 atoms, 12 k-points, spin-polarised, light settings): 5.3 min on 16 vCPUs (AMD EPYC).", "The learned potential PET-OMat, finite-difference Hessian to precondition DFT's relaxation, 2 runs (12 atoms): 8 to 12 s each on 4 vCPUs.", "ABINIT, r²SCAN relaxation, 2 runs (12 atoms): 14 min (60 k-points, 3 steps) and 16 min (12 k-points, 5 steps) on 16 vCPUs (AMD EPYC).", "ABINIT, r²SCAN single point with band energies (12 atoms, 36 k-points, bands at 124 k-points): 8.2 min on 16 vCPUs (AMD EPYC).", "Together these used 12 vCPU-hours."]}}